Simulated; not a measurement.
{"title": "On LaF₃(0001), one La atom takes 3 SCH₃ in exchange for the surface's halide", "sort": "ligand exchange", "process": "A model of a step in thermal atomic layer etching. Materials and reagents are varied systematically, so this pair needn't be a known or workable etch.", "surface": "LaF₃(0001). The reacting atom is one of the top La atoms, chosen for its low coordination. It starts with 9 F as neighbours, of which no F is terminal.", "notation": "Each energy is that of its equation's right side less the left, so it's negative where energy is released. What isn't in square brackets is a gas.", "series": [{"series": "On fluorides and fluorinated surfaces, a metal atom takes 3 SCH₃ in exchange for the surface's halide", "what_changes": "the surface", "here": "LaF₃(0001)"}, {"series": "On LaF₃(0001), one La atom takes 3 of an anionic ligand in exchange for the surface's halide", "what_changes": "the ligand", "here": "SCH₃"}, {"series": "On LaF₃(0001), one La atom takes one SCH₃ after another", "what_changes": "their number", "here": 3}, {"series": "On fluorides and fluorinated surfaces, a metal atom takes as many SCH₃ as its valence", "what_changes": "the surface", "here": "LaF₃(0001)"}], "method": {"slab": "The slab was cut from the crystal, at r²SCAN+rVV10's lattice, as a stoichiometric and nonpolar one whose ending the learned potential PET-MAD chose. Both its sides were relaxed in r²SCAN+rVV10 before its lowest atoms were held. For this record DFT relaxed all but the 24 held atoms of the slab's 108 (La₂₇F₈₁), in a periodic cell of 12.39 by 12.39 Å at 60° (1.33 nm²) that is 30 Å high.", "dft": "Plane-wave PAW DFT in our DFT code, with a cutoff of 570 eV (around which the plane waves fade out), the Γ point alone, Gaussian smearing of 0.02 eV and a dipole correction. Each gas is one molecule in a box, at the same cutoff. Structures were converged on r²SCAN+rVV10's own forces, to 0.03 eV/Å unless a doubt says otherwise, by our optimiser, in which a learned potential only chooses the next point. Each energy is then a single point with a search for lower electronic states, magnetic ones included. The values in HSE06-D3(BJ), rev-vdW-DF2, RPBE and ωB97M-V are such single points on r²SCAN+rVV10's structures, and not those methods' own minima or saddles. RPBE has no dispersion term, so can put a state that dispersion binds, as it does a large adsorbed molecule, far too high.", "search": "Each changed surface was searched with the potential PET-MAD-S 1.6, learned from r²SCAN without spin, with D3(BJ) added, in 432 to 480 relaxations from random starts, short hot dynamics, ligands placed anew and hops of anions. Only forms in which every ligand is whole and bonded to the reacting atom, and no other metal atom has moved by over 1.6 Å, were counted. Those counts include a deeper search, from new starts and with more moves of anions, for the surface with 2 SCH₃ on its La atom and 2 F fewer, the surface with 3 SCH₃ on its La atom and 3 F fewer and the surface without its La atom and 3 F. The vacancy was also searched without the limit on moves, which gained 0.1 eV at most. Molecules' shapes and spins were searched with the learned potential OrbMol-v2. DFT relaxed the lowest one or few of each, and its own lowest is given. A lower form may exist.", "crystal": "The bulk crystal is LaF₃ in the space group P-3c1, relaxed in r²SCAN+rVV10, with a 4×4×3 mesh of k-points."}, "known_errors": ["This sort missed our check against the temperatures at which chlorosilanes and TiCl₄ begin to etch fluoride powders, which tests only an order. Over 17 cases, the energy of an atom's whole removal from one flat face in r²SCAN+rVV10 put 28 of 38 like pairs (74%) in the measured order, where the mark was 75% and chance gives 50%. Those cases rest on seven slabs, and no other ligand or sort of surface was tested.", "A search with twice the effort and another seed led DFT to a form of one of the changed surfaces over 0.1 eV lower in 11 of 46 repeated cases (by up to 1.33 eV). Those repeats were made without any deeper search. On halides, slabs with 1.5 to 2.1 times the atoms changed 12 cases' energies by 0.076 eV on average (2.1% of their mean size), and by at most 0.22. VASP, on the same structures and where it found the same total moments, changed 26 cases' energies by 0.035 eV on average (1.3% of their mean size), and by at most 0.18. A finer k-mesh changed 24 cases' energies by 0.007 eV on average (0.2% of their mean size), and by at most 0.08.", "With two or more ligands on the atom, one search alone can miss a far lower form. ", "Molecules and crystals passed our check of the changes between like cases, against measured or tabulated enthalpies, which include the vibrations that these energies lack. r²SCAN+rVV10's mean errors, with their shares of the enthalpies' mean size, were 0.17 eV (5%) for 19 sublimations of halides, 0.10 eV (9%) for 13 gaseous dimers and adducts, 0.31 eV (33%) for 9 gas reactions that each exchange two to four F for Cl (half of it from InF₃ alone) and 0.33 eV (35%) for 4 reactions that form gaseous acetylacetonates. In the first two groups its values mostly lie above the enthalpies. On r²SCAN+rVV10's structures the four shares were 4, 8, 50 and 52% in HSE06-D3(BJ); 11, 10, 39 and 46% in rev-vdW-DF2; 43, 42, 41 and 53% in RPBE; 4, 5, 35 and 24% in ωB97M-V.", "Energies are electronic ones, extrapolated to no smearing, with no zero-point, thermal or entropy terms and no spin–orbit coupling. They hold for this slab and coverage, and the slab's size wasn't varied for this case.", "These are differences between minima. No barrier was calculated, nor any decomposition of the ligands, and each gas is the one written molecule, though some would condense or form larger ones."], "values": [{"quantity": "energy to take up the last ligand from its acid", "definition": "[the surface with 2 SCH₃ on its La atom and 2 F fewer] + CH₃SH → [the surface with 3 SCH₃ on its La atom and 3 F fewer] + HF", "eV": {"r²SCAN+rVV10": 0.78, "HSE06-D3(BJ)": 0.54, "rev-vdW-DF2": 0.79, "RPBE": 1.25, "ωB97M-V": 0.73}, "agreement": "The 4 methods with dispersion agree on the sign, and span 0.25 eV, or 32% of r²SCAN+rVV10's value. RPBE, without dispersion, has the same sign as r²SCAN+rVV10."}, {"quantity": "energy for the atom to leave with its ligands", "definition": "[the surface with 3 SCH₃ on its La atom and 3 F fewer] → [the surface without its La atom and 3 F] + La(SCH₃)₃", "eV": {"r²SCAN+rVV10": 6.86, "HSE06-D3(BJ)": 6.93, "rev-vdW-DF2": 5.98, "RPBE": 2.75, "ωB97M-V": 7.27}, "agreement": "The 4 methods with dispersion agree on the sign, and span 1.29 eV, or 19% of r²SCAN+rVV10's value. RPBE, without dispersion, has the same sign as r²SCAN+rVV10."}, {"quantity": "energy for the atom to leave as its plain halide", "definition": "[the starting surface] → [the surface without its La atom and 3 F] + LaF₃", "eV": {"r²SCAN+rVV10": 6.3, "HSE06-D3(BJ)": 5.88, "rev-vdW-DF2": 5.32, "RPBE": 3.04, "ωB97M-V": 6.5}, "agreement": "The 4 methods with dispersion agree on the sign, and span 1.18 eV, or 19% of r²SCAN+rVV10's value. RPBE, without dispersion, has the same sign as r²SCAN+rVV10."}, {"quantity": "energy of the whole removal from this site", "definition": "[the starting surface] + 3 CH₃SH → [the surface without its La atom and 3 F] + La(SCH₃)₃ + 3 HF", "eV": {"r²SCAN+rVV10": 8.99, "HSE06-D3(BJ)": 8.3, "rev-vdW-DF2": 8.14, "RPBE": 6.05, "ωB97M-V": 9.3}, "agreement": "The 4 methods with dispersion agree on the sign, and span 1.16 eV, or 13% of r²SCAN+rVV10's value. RPBE, without dispersion, has the same sign as r²SCAN+rVV10."}, {"quantity": "energy of the whole removal from the bulk crystal", "definition": "[one La atom's share of the bulk crystal] + 3 CH₃SH → La(SCH₃)₃ + 3 HF", "eV": {"r²SCAN+rVV10": 7.25, "HSE06-D3(BJ)": 6.83, "rev-vdW-DF2": 6.74, "RPBE": 5.38, "ωB97M-V": 7.53}, "agreement": "The 4 methods with dispersion agree on the sign, and span 0.79 eV, or 11% of r²SCAN+rVV10's value. RPBE, without dispersion, has the same sign as r²SCAN+rVV10."}], "states": {"about": "All of these are r²SCAN+rVV10's, unless a key names another method. An atom's number is its place in the cell, and a bonded neighbour is any atom within about 1.3 times the sum of the covalent radii. A slab's gap and edges are those of the whole thin slab at its k-points, surface states and underside included, so they aren't the material's own. Where a molecule has no bound empty level, its LUMO is a state of its box. The dipole is the whole cell's, and is positive where its positive end is on top. Numbers differ from state to state. Positions are those of the reacting atom, its ligands and their bonded neighbours, or of the atoms around a vacancy, with the vacuum along +z.", "each": [{"state": "the starting surface", "formula": "La₂₇F₈₁", "bonded_neighbours_Å": {"La27": "9 F at 2.37 to 2.97"}, "bonds_that_tie_it_to_the_surface_Å": {"La27": [2.37, 2.41, 2.42, 2.43, 2.48, 2.49, 2.51, 2.59, 2.97]}, "bader_charges_e": {"La27": 2.39}, "gap_eV": {"r²SCAN+rVV10": 6.93, "HSE06-D3(BJ)": 9.03}, "band_edges_from_the_vacuum_eV": {"r²SCAN+rVV10": {"highest_filled": -8.97, "lowest_empty": -2.04}, "HSE06-D3(BJ)": {"highest_filled": -10.04, "lowest_empty": -1.01}}, "dipole_e_Å": 0.01, "positions_Å": "La27 4.07 2.27 14.47; F65 6.55 1.16 13.26; F75 4.26 2.13 12.07; F83 3.93 4.47 13.26; F84 1.91 1.52 13.26; F85 4.13 0.00 13.67; F86 2.06 3.58 15.10; F87 6.19 3.58 14.66; F98 5.65 0.96 15.67; F99 2.54 0.83 15.67"}, {"state": "the surface with 2 SCH₃ on its La atom and 2 F fewer", "formula": "La₂₇C₂H₆S₂F₇₉", "other_starts_relaxed_by_dft_lie_higher_by_eV": [0.04, 0.06, 0.09], "bonded_neighbours_Å": {"La27": "8 F at 2.41 to 3.02, S112 2.95, S107 3.15"}, "bonds_that_tie_it_to_the_surface_Å": {"La27": [2.41, 2.43, 2.43, 2.45, 2.47, 2.55, 2.69, 3.02]}, "ligands'_bonds_to_metal_atoms_Å": ["SCH₃: S107–La5 3.04, S107–La22 2.94, S107–La27 3.15", "SCH₃: S112–La7 3.01, S112–La19 3.11, S112–La27 2.95"], "rise_from_its_starting_place_Å": 0.0, "bader_charges_e": {"La27": 2.3, "S107": -0.69, "S112": -0.7, "sum over the ligands": -1.28}, "gap_eV": {"r²SCAN+rVV10": 4.17, "HSE06-D3(BJ)": 5.39}, "dipole_e_Å": 0.24}, {"state": "the surface with 3 SCH₃ on its La atom and 3 F fewer", "formula": "La₂₇C₃H₉S₃F₇₈", "other_starts_relaxed_by_dft_lie_higher_by_eV": [0.01, 0.04, 0.05], "bonded_neighbours_Å": {"La27": "F75 2.44, F84 2.45, F83 2.45, F95 2.49, F85 2.50, F96 2.59, F65 2.91, S106 2.96, S116 3.06, S111 3.07"}, "bonds_that_tie_it_to_the_surface_Å": {"La27": [2.44, 2.45, 2.45, 2.49, 2.5, 2.59, 2.91]}, "ligands'_bonds_to_metal_atoms_Å": ["SCH₃: S106–La7 3.06, S106–La19 3.10, S106–La27 2.96", "SCH₃: S111–La14 2.97, S111–La15 3.18, S111–La27 3.07", "SCH₃: S116–La5 3.15, S116–La22 2.95, S116–La27 3.06"], "rise_from_its_starting_place_Å": 0.0, "bader_charges_e": {"La27": 2.25, "S106": -0.69, "S111": -0.69, "S116": -0.68, "sum over the ligands": -1.95}, "gap_eV": {"r²SCAN+rVV10": 4.08, "HSE06-D3(BJ)": 5.25}, "band_edges_from_the_vacuum_eV": {"r²SCAN+rVV10": {"highest_filled": -5.77, "lowest_empty": -1.69}, "HSE06-D3(BJ)": {"highest_filled": -6.29, "lowest_empty": -1.03}}, "dipole_e_Å": 0.31, "positions_Å": "La5 2.17 6.02 14.41; La7 6.06 -1.20 14.49; La14 2.15 -1.20 14.48; La15 -0.11 2.41 14.51; La19 8.32 2.32 14.52; La22 6.31 6.10 14.45; La27 4.08 2.44 14.47; F65 6.45 1.12 13.41; F75 4.28 2.17 12.06; F83 3.88 4.56 13.26; F84 4.11 0.07 13.90; F85 1.94 3.66 14.88; F95 6.23 3.68 14.21; F96 1.96 1.47 13.36; S106 6.05 1.25 16.33; C107 5.54 1.61 18.04; H108 6.18 2.38 18.45; H109 4.50 1.96 18.05; H110 5.62 0.71 18.65; S111 2.10 1.08 16.38; C112 2.33 0.04 17.86; H113 2.36 0.68 18.75; H114 1.49 -0.65 17.96; H115 3.26 -0.51 17.77; S116 4.39 4.86 16.32; C117 3.16 5.31 17.59; H118 2.22 4.80 17.38; H119 3.02 6.39 17.61; H120 3.51 4.98 18.56"}, {"state": "CH₃SH", "formula": "CH₄S", "bonded_neighbours_Å": {"H1": "S2 1.34"}, "bader_charges_e": {"H1": -0.06, "S2": 0.02}}, {"state": "HF", "formula": "HF", "bonded_neighbours_Å": {"H1": "F2 0.92"}, "bader_charges_e": {"H1": 0.72, "F2": -0.72}}, {"state": "the surface without its La atom and 3 F", "formula": "La₂₆F₇₈", "other_starts_relaxed_by_dft_lie_higher_by_eV": [0.05, 0.15], "bonded_neighbours_Å": {"F82": "La15 2.37, La26 2.47, La14 2.67", "F73": "La25 2.37, La26 2.58, La24 2.66", "F81": "La5 2.45, La24 2.46, La22 2.61", "F94": "La7 2.43, La19 2.55, La25 2.61", "F84": "La19 2.33, La22 2.37", "F83": "La7 2.31, La14 2.42", "F95": "La14 2.32, La15 2.37", "La15": "8 F at 2.37 to 2.96"}, "gap_eV": {"r²SCAN+rVV10": 6.39, "HSE06-D3(BJ)": 8.53}, "dipole_e_Å": 0.2, "positions_Å": "La15 0.14 2.26 14.46; F73 4.30 2.24 11.92; F81 4.04 4.77 13.41; F82 2.01 1.29 13.35; F83 4.10 -0.75 15.29; F84 -5.83 3.83 15.07; F94 6.53 1.07 13.49; F95 1.17 0.60 15.81"}, {"state": "La(SCH₃)₃", "formula": "LaC₃H₉S₃", "other_starts_relaxed_by_dft_lie_higher_by_eV": [0.09], "bonded_neighbours_Å": {"La1": "S2 2.67, S12 2.67, S7 2.67, C3 3.17, C13 3.17, C8 3.17"}, "bader_charges_e": {"La1": 1.85, "S2": -0.58, "S7": -0.58, "S12": -0.58}, "homo_lumo_gap_eV": {"r²SCAN+rVV10": 3.49, "HSE06-D3(BJ)": 3.92}, "positions_Å": "La1 9.78 10.10 8.67; S2 7.39 9.38 7.72; C3 7.04 11.15 7.48; H4 6.18 11.45 8.08; H5 7.88 11.81 7.77; H6 6.83 11.35 6.43; S7 11.49 8.24 9.55; C8 10.25 6.99 9.07; H9 10.67 6.31 8.34; H10 9.34 7.43 8.61; H11 9.92 6.43 9.94; S12 10.41 12.69 8.86; C13 12.01 12.17 9.56; H14 12.83 12.53 8.94; H15 12.12 12.56 10.57; H16 12.12 11.07 9.63"}, {"state": "LaF₃", "formula": "LaF₃", "bonded_neighbours_Å": {"La1": "F2 2.10, F3 2.10, F4 2.10"}, "bader_charges_e": {"La1": 2.24, "F4": -0.75}}]}, "run_times": ["r²SCAN+rVV10 relaxation in our DFT code, with the learned potential PET-MAD choosing the steps, 15 runs (104 to 120 atoms): 36 to 309 s each on 16 vCPUs (AMD EPYC, Intel Xeon).", "r²SCAN+rVV10 single point in our DFT code, with a search for lower electronic states, 15 runs (104 to 120 atoms): 54 to 204 s each on 16 vCPUs (AMD EPYC, AMD EPYC 9755, Intel Xeon, Intel Xeon 6975P-C).", "search for low forms with the learned potential PET-MAD and D3(BJ), 9 runs (104 to 120 atoms): 1,438 to 3,701 s each on 16 vCPUs (AMD EPYC, Intel Xeon).", "search for low forms with the learned potential PET-MAD and D3(BJ) (108 atoms): 1,878 s on 32 vCPUs (AMD EPYC).", "rev-vdW-DF2 single point in our DFT code, with a search for lower electronic states, 5 runs (104 to 120 atoms): 42 to 371 s each on 16 vCPUs (AMD EPYC, Intel Xeon).", "RPBE single point in our DFT code, with a search for lower electronic states, 5 runs (104 to 120 atoms): 34 to 345 s each on 16 vCPUs (AMD EPYC, Intel Xeon).", "HSE06-D3(BJ) single point in our DFT code, with a search for lower electronic states, 4 runs (104 to 120 atoms): 15 to 20 s each on one H100.", "ωB97M-V single point in our DFT code, with a search for lower electronic states, 3 runs (104 to 108 atoms): 33 to 36 s each on one H200.", "ωB97M-V single point in our DFT code, with a search for lower electronic states, 2 runs (116 to 120 atoms): 38 to 39 s each on one H100.", "search for a molecule's low forms with the learned potential OrbMol-v2, 4 runs (2 to 16 atoms): 11 to 69 s each on 8 vCPUs (AMD EPYC).", "r²SCAN+rVV10 relaxation of a molecule in our DFT code, with the learned potential OrbMol-v2 choosing the steps, 5 runs (2 to 16 atoms): 12 to 55 s each on 16 vCPUs (AMD EPYC, Intel Xeon).", "r²SCAN+rVV10 single point of a molecule in our DFT code, with a search for lower electronic states, 3 runs (2 to 6 atoms): 30 to 41 s each on 8 vCPUs (AMD EPYC).", "rev-vdW-DF2 single point of a molecule in our DFT code, with a search for lower electronic states, 3 runs (2 to 6 atoms): 18 to 25 s each on 8 vCPUs (AMD EPYC).", "RPBE single point of a molecule in our DFT code, with a search for lower electronic states, 3 runs (2 to 6 atoms): 9 to 13 s each on 8 vCPUs (AMD EPYC).", "HSE06-D3(BJ) single point of a molecule in our DFT code, with a search for lower electronic states, 3 runs (2 to 6 atoms): 19 to 27 s each on 8 vCPUs (AMD EPYC).", "ωB97M-V single point of a molecule in our DFT code, with a search for lower electronic states, 3 runs (2 to 6 atoms): 66 to 85 s each on 8 vCPUs (AMD EPYC).", "r²SCAN+rVV10 single point of a molecule in our DFT code, with a search for lower electronic states, 2 runs (16 atoms): 82 to 94 s each on 16 vCPUs (Intel Xeon).", "rev-vdW-DF2 single point of a molecule in our DFT code, with a search for lower electronic states (16 atoms): 165 s on 16 vCPUs (Intel Xeon).", "RPBE single point of a molecule in our DFT code, with a search for lower electronic states (16 atoms): 21 s on 16 vCPUs (AMD EPYC).", "HSE06-D3(BJ) single point of a molecule in our DFT code, with a search for lower electronic states (16 atoms): 11 s on one H100.", "ωB97M-V single point of a molecule in our DFT code, with a search for lower electronic states (16 atoms): 25 s on one H100.", "HSE06-D3(BJ) single point in our DFT code, with a search for lower electronic states (104 atoms): 16 s on one H200.", "r²SCAN+rVV10 single point of the bulk crystal in our DFT code, with a search for lower electronic states (24 atoms): 11 s on 16 vCPUs (AMD EPYC).", "rev-vdW-DF2 single point of the bulk crystal in our DFT code, with a search for lower electronic states (24 atoms): 9 s on 16 vCPUs (AMD EPYC).", "RPBE single point of the bulk crystal in our DFT code, with a search for lower electronic states (24 atoms): 9 s on 16 vCPUs (AMD EPYC).", "HSE06-D3(BJ) single point of the bulk crystal in our DFT code, with a search for lower electronic states (24 atoms): 364 s on 16 vCPUs (AMD EPYC).", "ωB97M-V single point of the bulk crystal in our DFT code, with a search for lower electronic states (24 atoms): 36 s on one H200."]}